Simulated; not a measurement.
{"formula": "Ca2MgBi2", "space_group": "Cmc2_1", "property": "lattice thermal conductivity", "of": {"temperature_K": 600}, "method": {"name": "the phonons' Boltzmann equation with three-phonon, four-phonon and isotope scattering, and wave-like tunnelling between branches, on forces from r²SCAN+rVV10", "program": "The DFT code, phono3py 4.13 and FourPhonon 1.3, with our own scripts for the force constants", "known_error": "In our tests near 300 K, some in PBEsol, crystals that were too anharmonic for this method or had imaginary modes came out at 0.3 to 4 times the measured value."}, "notes": ["Ca and Mg are ordered here on sites with like surroundings, over which a real sample may mix them at random. The conductivity is the ordered model's. Scattering by disorder is left out, so the disordered alloy's may be several times lower, above all where it mixes unlike masses.", "An element's sites are numbered in the order in which the structure lists them.", "Wavevectors q are in the reciprocal axes of the conventional cell. After ≡ comes the shortest equivalent one.", "The vibrations are calculated without spin–orbit coupling, which can shift them with such heavy atoms.", "The remaining notes are on the crystal's structure and ground state.", "The ground state's two gaps alone don't show whether spin–orbit coupling has inverted the bands.", "Without spin–orbit coupling, the gap in r²SCAN+rVV10 of a compound of Pb, Bi or Po can be far wider than the real one, as it is in PbTe and Bi₂Te₃.", "With spin–orbit coupling a gap in r²SCAN+rVV10 is usually too narrow, unless the bands are inverted, so it needn't be nearer the real one than the gap without."], "caution": "Some of these results are doubtful; see the notes after them.", "structure": {"cell": {"a": 4.726, "b": 17.624, "c": 7.444}, "sites": [["Ca", "4a", 0, 0.023, 0], ["Ca", "4a", 0, 0.1982, 0.3198], ["Mg", "4a", 0, 0.401, 0.1697], ["Bi", "4a", 0, 0.178, 0.7752], ["Bi", "4a", 0, 0.433, 0.7798]], "relaxed_in": "r²SCAN+rVV10", "starting_structure": "a calculated one from the Open Quantum Materials Database"}, "values": {"conductivity_W_per_m_K": null}, "ground_state": {"method": "r²SCAN+rVV10", "program": "dft", "energy_above_hull_meV_per_atom": 0, "magnetic_order": "none"}, "notes_on_the_results": {"notes": ["The conductivity isn't settled, since at 600 K the calculated widths of its phonons are on average 8.4% of their frequencies, and we trust this perturbation theory only up to 8%. Without four-phonon scattering, whose calculated rates are unsure once they are so high, the mean width would be 4.6%. The fitted force constants give no imaginary phonon.", "The solution itself came to 0.60 W/(m K), as a mean over directions. That and the figures below may be far off, and count as no values. In our tests, crystals that were too anharmonic mostly came out at 0.4 to 0.9 times their measured conductivities, but CuI at 4 times. The force constants were fitted to the forces in 142 randomly displaced supercells, with Born charges found by perturbation theory with r²SCAN.", "By direction, the solution came to 0.80 W/(m K) along a, 0.53 along b and 0.48 along c.", "The heat capacity is 1.32 MJ/(m³ K). In displacements as large as classical thermal motion's, the cubic forces are 27% of the harmonic ones. The strongest bonds set that figure, which says little of a loosely held atom. Over all the modes, most of which carry little heat, the phonons' widths are on average 8.4% of their frequencies, and would be 4.6% without four-phonon scattering. Four-phonon collisions make 28% of the scattering of those that carry the heat.", "Half of the heat is carried by phonons below 29 cm⁻¹, and nine tenths below 80, in a spectrum that reaches 279 and whose widest gap runs from 102 to 134. Half is carried by free paths of over 13 nm, in modes that hold 0.57% of the heat capacity. Half is carried by phonons that are faster than 1.7 km/s, and half by those that live longer than 5.8 ps. These medians follow whichever modes still carry the heat, so more scattering can raise them.", "By frequency, in steps of 20 cm⁻¹ from zero, the shares of the heat are 32, 31, 17, 10, 2, 0, 0, 1 and 2%, with 4% above 180. By branch, counted from the lowest at each wavevector, the first 6 carry 18, 21, 30, 6, 3 and 4%, and the other 24 together 18%.", "These are the 8 modes with the largest shares of the heat on this mesh of 810 wavevectors, each with its number of equivalent wavevectors, its frequency, speed and lifetime, and their joint share: branch 3 at q = (1/15, 0, 0), ×2, 18 cm⁻¹, 3.8 km/s, 42 ps, 6.4%; branch 2 at q = (1/15, 1/3, 1/9), ×8, 18 cm⁻¹, 1.8 km/s, 26 ps, 3.6%; branch 3 at q = (1/15, 0, 1/9), ×4, 24 cm⁻¹, 3.5 km/s, 11 ps, 2.8%; branch 2 at q = (1/15, 1/3, 0), ×4, 16 cm⁻¹, 1.9 km/s, 32 ps, 2.8%; branch 3 at q = (0, 1/3, 0), ×2, 21 cm⁻¹, 3.2 km/s, 16 ps, 2.6%; branch 2 at q = (0, 0, 1/9), ×2, 11 cm⁻¹, 2.3 km/s, 39 ps, 2.4%; branch 1 at q = (1/15, 0, 0), ×2, 11 cm⁻¹, 2.2 km/s, 36 ps, 1.9%; branch 3 at q = (1/15, 1/3, 0), ×4, 29 cm⁻¹, 3.6 km/s, 5.9 ps, 1.8%. The modes nearest Γ also stand for the longer waves that the mesh misses, so their shares, and those of the lowest frequencies, depend on the mesh. The four-phonon rates are sampled at random, so the lifetime and share of a mode that is scattered mostly that way can be far off.", "It would be 43% higher without four-phonon scattering, the same with one isotope of each element, and 1% lower by relaxation times, which treat every collision as resisting the flow. Tunnelling between modes gives 22% of it, or 0.13 W/(m K), which is left out of the shares of the heat above. Our own correction for the longest sound waves, which phono3py's mesh samples poorly, gives 11% of the conductivity. In grains of 100 nm, whose walls scatter every phonon, it is 0.51 W/(m K), or 85% as much. That includes 0.13 W/(m K) of tunnelling, which was calculated again with the walls' scattering added to the modes' widths. Of the heat in those grains, tunnelling aside, half is carried below 35 cm⁻¹ and nine tenths below 92, and the lowest three branches carry 62%. With tunnelling, the conductivity within such a grain is 0.66 W/(m K) along a, 0.45 along b and 0.42 along c. Tunnelling isn't calculated again for the mean values without four-phonon scattering and with one isotope of each element, but is held at 0.13 W/(m K).", "By the fitted force constants, the lowest optical mode at Γ is 47 cm⁻¹, moving the atoms mostly along c, with 95% of its kinetic energy on Bi (91% on Bi1); and the lowest mode of the waves that double the cell, at q = (1, 0, 1/2) ≡ (0, 1, 1/2), is 19 cm⁻¹, moving the atoms mostly along c, with 76% of its kinetic energy on Bi (59% on Bi1 and 17% on Bi2) and 22% on Ca (17% on Ca2). Under 40 cm⁻¹ the fit can be off by tens of cm⁻¹, and can hide a weak instability. A mode can be low because its atoms are heavy, so these shares needn't show which atom is held most loosely.", "At 600 K its phonons are strongly damped. Heat then also shifts their frequencies, which is left out, and can change the value by a third or more.", "A separate calculation of its harmonic spectrum, by frozen waves, found no imaginary mode at its own wavevectors."]}, "run_times": {"this_property": ["Drawing of randomly displaced supercells: 1 s on 4 vCPUs (Intel Xeon).", "r²SCAN+rVV10 single point, 146 runs: from 8 s (40 atoms, 4 k-points) to 25 s (50 atoms, 8 k-points) on 16 vCPUs (AMD EPYC), summing to 35 min.", "r²SCAN DFPT permittivity and Born charges with their ground state (10 atoms, 120 k-points, 1,215-point k-mesh for the density and further k-points of its own for the field's response): 4.1 min on 16 vCPUs (AMD EPYC).", "phono3py and FourPhonon, phonon Boltzmann transport with three-phonon scattering and randomly sampled four-phonon processes, after a fit of force constants to given forces (10 atoms, 810 three-phonon q-points): 3.7 min on 16 vCPUs (AMD EPYC).", "Together these used 11 vCPU-hours."]}}